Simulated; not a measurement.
{"formula": "WRhZn", "space_group": "P4/nmm", "property": "Bader charges", "method": {"name": "r²SCAN, with Bader's analysis of the density", "program": "our DFT code", "known_error": "In our tests on over 100 crystals, our DFT code's and VASP's mean charges of an element differed by 0.01 e in the median, and by about 0.3 e at most, in perchlorates, where our DFT code's match a calculation with all the electrons."}, "notes": ["A Bader charge is not an oxidation state: in a salt it's usually smaller, and in an alloy it also counts how the atoms share the space.", "Our own script averages the atoms' charges, and gives any maximum of the density on a bond between two like atoms of a non-metal or metalloid to those atoms.", "Electrons between the atoms, as in an electride, count as an atom's unless the density has a maximum there.", "The values leave out spin–orbit coupling."], "values": {"mean_charges_e": {"W": 0.43, "Rh": -0.64, "Zn": 0.21}, "mean_basin_volumes_Å3": {"W": 15.0, "Rh": 15.6, "Zn": 12.4}}, "structure": {"origin_choice": 2, "cell": {"a": 2.788, "c": 11.059}, "sites": [["W", "2c", 0.25, 0.25, 0.0973], ["Rh", "2c", 0.25, 0.25, 0.738], ["Zn", "2c", 0.25, 0.25, 0.4174]], "relaxed_in": "r²SCAN", "starting_structure": "a calculated one from the Alexandria database"}, "ground_state": {"method": "r²SCAN", "program": "our DFT code", "energy_above_hull_meV_per_atom": 99, "magnetic_order": "none"}, "run_times": {"this_property": ["Our DFT code, r²SCAN single point with Bader charges (6 atoms, 972 k-points): 18 s on 4 vCPUs (AMD EPYC)."]}}